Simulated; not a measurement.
{"formula": "K5EuMo4O16", "space_group": "P2/m", "property": "relaxed structure and formation energy", "method": {"name": "r²SCAN", "program": "dft", "known_error": "On oxides and halides in our tests, it missed measured formation enthalpies by 0.07 eV per atom and volumes by 1% on average. Its competing phases and elements may have used any of our builds. Put on one zero, their energies agreed within 0.13 meV per atom in nine of ten, but about one magnetic run in fifty ended in another state."}, "notes": ["A learned potential took the relaxation's first steps, and DFT finished it. No distortion of lower symmetry was looked for, except any that an order of spins or orbitals brings, so the crystal may be unstable against one.", "The hull is built from a list of measured and predicted phases of these elements, in the same method. Most of those were relaxed by a learned potential and then loosely by DFT, which in a few left the potential's cell as it was.", "In our tests the cohesive energies of 22 transition metals missed by 0.4 eV per atom on average, and a compound carries its elements' errors in proportion.", "A label such as K1 counts that element's sites, in the structure's order.", "The formation energy is relative to bcc K, distorted bcc Eu (antiferromagnetic in r²SCAN), bcc Mo and O₂ molecules.", "Our list of phases has no other structure of this formula, so none was compared.", "r²SCAN puts Eu's filled 4f levels too high, which narrows the gap of a compound of divalent Eu or closes it, and its volume can be 5% too small. It also binds trivalent Eu too weakly, by about 0.6 eV for each Eu atom beyond its usual error, in our test against measurement.", "Beside the open 4f shell of trivalent Ce, Eu or Yb, the gap in r²SCAN usually opens at the 4f levels, and was 4 to 8 times too narrow in our tests on five oxides.", "r²SCAN can choose the wrong magnetic order, or give one to a crystal that really has none."], "caution": "Some of these results are doubtful; see the notes after them.", "structure": {"cell": {"a": 7.779, "b": 6.078, "c": 9.557, "beta": 106.32}, "sites": [["K", "1a", 0, 0, 0], ["K", "2m", 0.418, 0, 0.812], ["K", "2n", 0.1524, 0.5, 0.7094], ["Eu", "1h", 0.5, 0.5, 0.5], ["Mo", "2m", 0.1911, 0, 0.4081], ["Mo", "2n", 0.2855, 0.5, 0.0952], ["O", "2m", 0.0435, 0, 0.6594], ["O", "2m", 0.2766, 0, 0.2595], ["O", "2n", 0.0964, 0.5, 0.1598], ["O", "2n", 0.4809, 0.5, 0.2543], ["O", "4o", 0.2789, 0.244, 0.5101], ["O", "4o", 0.2878, 0.2677, 0.9863]], "relaxed_in": "r²SCAN", "before_relaxation": {"source": "a guess, made by putting other elements into another crystal's structure, and relaxing or resizing it with learned potentials", "space_group": "P2/m", "cell": {"a": 7.824, "b": 6.147, "c": 9.692, "beta": 106.45}, "sites": [["K", "1a", 0, 0, 0], ["K", "2m", 0.4168, 0, 0.8146], ["K", "2n", 0.1567, 0.5, 0.713], ["Eu", "1h", 0.5, 0.5, 0.5], ["Mo", "2m", 0.1958, 0, 0.4062], ["Mo", "2n", 0.286, 0.5, 0.0975], ["O", "2m", 0.0374, 0, 0.663], ["O", "2m", 0.2802, 0, 0.26], ["O", "2n", 0.0965, 0.5, 0.1594], ["O", "2n", 0.4811, 0.5, 0.2545], ["O", "4o", 0.281, 0.2417, 0.5085], ["O", "4o", 0.2886, 0.2697, 0.9906]]}}, "values": {"formation_energy_eV_per_atom": -2.377, "energy_above_hull_meV_per_atom": 0, "cohesive_energy_eV_per_atom": 5.24, "band_gap_eV": 0.74, "gap_is_direct": false, "least_direct_gap_eV": 0.77, "density_g_per_cm3": 3.78, "volume_Å3_per_atom": 16.68, "magnetic_order": "ferromagnetic", "kind_of_order_is_decided_in_this_method": false, "net_moment_μB_per_formula_unit": 6.0, "dimensions_of_bonding": 3, "is_polar": false, "nearest_neighbours_Å": {"Mo–O": 1.73, "Eu–O": 2.31, "K–O": 2.58}, "neighbours": {"K1": "12 O (6 at 2.79 to 2.80 and 6 at 3.37 to 3.39 Å) [distorted KO₁₂ icosahedron]", "K2": "10 O at 2.65 to 3.25 Å", "K3": "8 O at 2.58 to 3.15 Å [2 more O at 3.76 Å]", "Eu": "6 O (2 at 2.31 and 4 at 2.34 Å) [EuO₆ octahedron, angles 78 to 102°]", "Mo1 and Mo2": "4 O at 1.73 to 1.82 Å [MoO₄ tetrahedron, angles 106 to 113°]", "O1": "1 Mo at 1.76 Å and 4 K (1 at 2.87, 2 at 3.15 and 1 at 3.37 Å)", "O2": "1 Mo at 1.73 Å and 2 K at 2.65 and 2.79 Å", "O3": "1 Mo at 1.75 Å and 3 K (1 at 2.58 and 2 at 3.39 Å)", "O4": "1 Mo at 1.82 Å, 1 Eu at 2.31 Å and 3 K (1 at 2.77 and 2 at 3.25 Å)", "O5": "1 Mo at 1.80 Å, 1 Eu at 2.34 Å and 2 K at 2.84 and 3.15 Å", "O6": "1 Mo at 1.76 Å and 4 K at 2.72 to 3.02 Å"}, "shortest_distances_of_other_pairs_Å": {"K–K": 3.46, "K–Mo": 3.54, "Eu–Mo": 3.76, "K–Eu": 3.79, "Mo–Mo": 3.85}, "lowest_mixture_of_other_formulas": [{"formula": "K2MoO4", "space_group": "C2/m", "share_of_atoms": 0.538, "formation_energy_eV_per_atom": -2.282, "structure_is_from": "the Materials Project"}, {"formula": "KEuMo2O8", "space_group": "P-1", "share_of_atoms": 0.462, "formation_energy_eV_per_atom": -2.486, "structure_is_from": "the Materials Project"}], "energy_above_that_mixture_meV_per_atom": -1}, "notes_on_the_results": {"notes": ["The lowest orders that were compared lie within 1 meV per magnetic atom of each other, so in this method the crystal would order only below about 10 K, if at all, unless other pairs of spins couple more strongly.", "Through its 6 O, Eu shares corners with 6 Mo. Through its 4 O, Mo1 shares corners with 2 Eu. Through its 4 O, Mo2 shares a corner with 1 Eu. That count leaves out K.", "The relaxed crystal is itself among the listed phases, one built by analogy with a form of K₅SmMo₄O₁₆.", "Its Eu has a moment of about 6 μB, which marks it as trivalent, or nearly so. The real trivalent ion has no moment in its ground state, since its orbital moment, which is left out here, cancels its spin. r²SCAN also puts its one empty majority-spin 4f level at or just above the Fermi level, which closes any real gap or makes it far too narrow.", "The magnetic order is undecided, since the lowest states are too close to rank with confidence.", "The band gap is indirect, from the zone-boundary point k = (0.5, 0.5, −0.5) to the zone-boundary point k = (0, 0, 0.5). Both edges of the gap belong to the majority spin. The least direct gap within one spin lies at the zone-boundary point k = (0.5, 0.5, −0.5). Here k is in the reciprocal axes of the conventional cell."]}, "run_times": {"relaxation_and_ground_state": ["The learned potential PET-OMat, first guess at the structure, which DFT may not use (26 atoms): 7 s on 4 vCPUs (AMD EPYC).", "r²SCAN single point, 18 runs (spin-polarised): from 13 s (26 atoms, 24 k-points) to 55 s (52 atoms, 16 k-points, light settings) on 16 vCPUs (Intel Xeon), summing to 8.7 min.", "r²SCAN relaxation (26 atoms, 40 k-points, spin-polarised, 7 steps): 69 s on 16 vCPUs (Intel Xeon).", "r²SCAN single point with band energies, 2 runs (26 atoms, 96 k-points, spin-polarised): 38 s (bands at 20 k-points) and 2.1 min (bands at 100 k-points) on 16 vCPUs (Intel Xeon).", "Together these used 3.4 vCPU-hours."]}}